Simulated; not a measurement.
{"formula": "HfWMn", "space_group": "Imma", "property": "orbital make-up of the electronic states", "method": {"name": "r²SCAN, with Löwdin's projections of the states", "program": "our DFT code", "known_error": "In our tests on 61 crystals, our DFT code and VASP agreed within 0.05 eV on a centre and 1 point on a share nine times in ten, but another choice of orbitals often changes a share by 10 to 60% of itself, and typically moves a centre by 0.1 eV, or by 0.3 for an early metal's d and 0.7 for a metal's p."}, "notes": ["Our DFT code projects the states on free atoms' orbitals, made orthogonal by Löwdin's method, and our own script averages over energy, so counts and shares are approximate.", "A shell's centre is the mean energy of the middle 80% of its filled states, over all its element's atoms, and its marks are the means around their 10% and 90% points. Its count includes its share of the bonds, so a formally empty shell has one too.", "Energies are from the Fermi level, and states are counted down to −12 eV, or −17 for Hf 5d and W 5d. A shell may have gaps between its marks, so its centre is a mean and needn't be a level. Weight in a distant band can pull a mark far out, and the centre too.", "Densities of states are of both spins, and are converged to about 5%, except beside narrow peaks and in dips. Those at the Fermi level are averaged over about 0.1 eV, so beside a steep edge they take in its tail.", "The rest of the states lies in shells that aren't named, such as most elements' outer s, or in no orbital, as between the atoms. Most metals' empty p shells aren't projected on, so their neighbours' counts and shares take in part of that weight.", "These states are calculated without spin–orbit coupling, which would split Hf 5d and W 5d.", "The remaining notes are on the crystal's structure and ground state.", "r²SCAN can give a metal moments that are too large, or that the real one lacks, and can choose the wrong order."], "structure": {"cell": {"a": 5.226, "b": 5.178, "c": 7.305}, "sites": [["Hf", "4e", 0, 0.25, 0.624], ["W", "4a", 0, 0, 0], ["Mn", "4c", 0.25, 0.25, 0.25]], "relaxed_in": "r²SCAN", "starting_structure": "a calculated one from the Alexandria database"}, "values": {"filled_shells": {"Hf 5d": {"electrons_per_atom": 3.1, "centre_eV": -2.04, "lower_mark_eV": -4.4, "upper_mark_eV": -0.5}, "W 5d": {"electrons_per_atom": 5.1, "centre_eV": -2.52, "lower_mark_eV": -4.4, "upper_mark_eV": -0.9}, "Mn 3d": {"electrons_per_atom": 5.8, "centre_eV": -2.14, "lower_mark_eV": -3.9, "upper_mark_eV": -0.8}}, "states_at_the_fermi_level_per_eV_per_atom": 0.45, "mean_states_per_eV_per_atom_in_ranges_from_the_fermi_level": {"−1.5 to 0 eV": 1.06, "−0.3 to 0 eV": 0.49, "0 to 0.3 eV": 0.59, "0 to 1.5 eV": 0.86}, "shares_at_the_fermi_level_percent": {"Mn 3d": 32, "Hf 5d": 28, "W 5d": 26, "the rest": 14}, "states_at_the_fermi_level_per_eV_per_atom_of_its_element": {"Hf 5d": 0.38, "W 5d": 0.36, "Mn 3d": 0.44}}, "ground_state": {"method": "r²SCAN", "program": "our DFT code", "energy_above_hull_meV_per_atom": 64, "magnetic_order": "antiferromagnetic"}, "notes_on_the_results": {"notes": ["Within 1.5 eV of the Fermi level the density of states, per eV and atom and averaged over about 0.1 eV, is highest (1.67) at −1.45 eV. Within 1.5 eV of the Fermi level it is lowest (0.45) at −0.05 eV."]}, "run_times": {"this_property": ["Our DFT code, r²SCAN single point with density of states (12 atoms, 245 k-points, 1,521-point k-mesh for the density of states, spin-polarised): 59 s on 16 vCPUs (AMD EPYC)."]}}